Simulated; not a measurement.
{"material": "Zn(0001) on Ti-ended Ti₃AlC₂(0001) (312 MAX structure)", "family": "metal films on conducting carbides and nitrides", "design": {"metal": "Zn(0001)", "substrate": "Ti3AlC2(0001):Ti"}, "interface": "Zn(0001) on Ti-ended Ti₃AlC₂(0001) (312 MAX structure)", "metal_structure": "hcp", "model": "A clean film on a clean face, at 0 K. It is strained to a common cell with at least six of its atoms to a layer, and never to a smaller one or a multiple of that, even where the two lattices match, so it usually meets the face at many different sites. The work of adhesion is the work to part them, or twice the metal's surface energy if that is less. The contact angle follows from it by the Young–Dupré equation.", "method": "r²SCAN+rVV10 with PAW at 450 eV, in the DFT code. The learned potential PET-MAD searched for the face's reconstruction and the film's placing, and DFT relaxed the lowest that it found, with the ceramic's lower half held and the film's outer layers rigid. There is no dipole correction. Each material's crystal and surface energy, and an insulator's band edges, were calculated once beforehand, and aren't among this design's timed runs.", "check_against_measurements": {"summary": "The work of adhesion was compared with published wetting, mostly read at second hand (Samsonov 1980, Xiao 1996, Nicholas 1998, Frage 2002, and others). Nearly all is of liquid drops, whose works were divided by 0.78, the median ratio of the liquids' measured tensions to the calculated surface energies. Only six pairs on these crystals were scored, too few for a verdict. Changes between Ag, Cu, Co and Ni on TiN were 0.89 J/m² off, against 1.68 for predicting none. The one change of substrate was 2.7 J/m² off, against a single doubtful angle for Co on ZrN, so the least change is supported only for a change of metal. On TiN and TiC, Ag, Cu, Co and Sn came out 0.5 to 1.2 J/m² too high. Pairs that reacted in the laboratory or were disputed were left out, though some are allowed here, such as Co on TiC. The angle was not scored, and the height is unchecked. Those six are all on the rock salt structure. Two that were found later, Cu on Mo₂C and Ag on Ti₂SnC, were missed by 0.1 and 0.2 J/m². The second was calculated to wet fully, so its value is just twice silver's surface energy. The other structures are unchecked, as are films of Sb, Bi and compounds.", "properties": {"work of adhesion": {"bar": "missed, with an error in a change of 1.30 J/m² where at most 0.45 was allowed, on 4 independent changes where 8 were needed", "least_change_taken_as_resolved": "1.5 J/m²"}}}, "warnings": ["This face's ending names its highest atoms, or an ionic crystal's highest cation, which needn't make up its whole outer plane."], "caution": "Some of these results are doubtful; see the notes after them.", "work_of_adhesion_J_per_m2": 1.15, "work_to_part_J_per_m2": 3.52, "work_to_part_before_sides_relax_J_per_m2": 3.84, "work_to_part_by_PET_MAD_J_per_m2": 3.2, "given_back_as_sides_relax_J_per_m2": {"film": 0.28, "ceramic": 0.04}, "contact_angle_degrees": 0, "metal_surface_energy_J_per_m2": 0.58, "ceramic_surface_energy_mean_of_both_faces_J_per_m2": 2.29, "first_layer_above_highest_ceramic_atom_angstrom": 2.27, "first_layer_to_nearest_ceramic_atom": {"Zn–Ti": {"least_angstrom": 2.63, "mean_angstrom": 2.69, "film_atoms": 9, "film_atoms_near_the_least": 9, "near_means_within_angstrom": 0.35}, "Zn–C": {"least_angstrom": 3.41, "mean_angstrom": 3.51, "film_atoms": 9, "film_atoms_near_the_least": 9, "near_means_within_angstrom": 0.35}, "Zn–Al": {"least_angstrom": 9.25, "mean_angstrom": 9.37, "film_atoms": 9, "film_atoms_near_the_least": 9, "near_means_within_angstrom": 0.35}}, "in_the_top_angstrom_of_a_cell_of_the_bare_face": "1 Ti", "area_angstrom2": 56.9, "film_principal_strains": [0.0323, 0.0323], "angle_as_laid_between_film_shortest_in_plane_bond_and_face_shortest_repeat_degrees": 19.1, "k_mesh": [4, 4, 1], "crystals": ["Ti₃AlC₂ is indexed in P63/mmc, with a = 3.064 Å, c = 18.600 Å, as DFT relaxed it. It started from the Materials Project's entry mp-3747, which PET-MAD relaxed first."], "structure_relaxed_by_PET_MAD": {"cell_angstrom": [[-1.532, 7.96, 0.0], [-7.66, 2.653, 0.0], [0.0, 0.0, 36.465]], "elements": ["Ti", "Ti", "Ti", "Ti", "Ti", "Ti", "Ti", "C", "C", "C", "C", "C", "C", "C", "Ti", "Ti", "Ti", "Ti", "Ti", "Ti", "Ti", "C", "C", "C", "C", "C", "C", "C", "Ti", "Ti", "Ti", "Ti", "Ti", "Ti", "Ti", "Al", "Al", "Al", "Al", "Al", "Al", "Al", "Ti", "Ti", "Ti", "Ti", "Ti", "Ti", "Ti", "C", "C", "C", "C", "C", "C", "C", "Ti", "Ti", "Ti", "Ti", "Ti", "Ti", "Ti", "C", "C", "C", "C", "C", "C", "C", "Ti", "Ti", "Ti", "Ti", "Ti", "Ti", "Ti", "Al", "Al", "Al", "Al", "Al", "Al", "Al", "Zn", "Zn", "Zn", "Zn", "Zn", "Zn", "Zn", "Zn", "Zn", "Zn", "Zn", "Zn", "Zn", "Zn", "Zn", "Zn", "Zn", "Zn", "Zn", "Zn", "Zn", "Zn", "Zn", "Zn", "Zn", "Zn", "Zn", "Zn", "Zn", "Zn", "Zn", "Zn", "Zn", "Zn", "Zn", "Zn"], "positions_angstrom": [[-3.056, 3.535, 21.8], [-7.615, 6.152, 21.817], [-1.532, 0.884, 21.745], [-6.133, 3.531, 21.802], [-1.59, 6.171, 21.816], [-6.12, 8.904, 21.817], [-4.599, 6.198, 21.802], [-1.511, 4.412, 20.759], [-6.131, 7.097, 20.76], [-7.652, 4.418, 20.717], [-4.596, 4.42, 20.742], [-7.678, 9.714, 20.758], [-3.065, 1.775, 20.717], [-3.072, 7.069, 20.716], [-7.66, 7.959, 19.451], [-4.605, 7.958, 19.431], [-6.124, 5.31, 19.437], [-3.061, 5.301, 19.436], [-4.602, 2.653, 19.436], [-1.528, 2.66, 19.431], [-7.654, 2.646, 19.431], [-3.065, 3.535, 18.136], [-7.658, 6.19, 18.138], [-1.532, 0.882, 18.132], [-6.128, 3.537, 18.136], [-1.532, 6.186, 18.137], [-6.131, 8.844, 18.138], [-4.595, 6.189, 18.136], [-1.532, 4.42, 17.061], [-6.13, 7.075, 17.061], [-7.661, 4.42, 17.061], [-4.598, 4.42, 17.061], [-7.662, 9.726, 17.061], [-3.066, 1.767, 17.06], [-3.066, 7.074, 17.061], [-7.662, 7.961, 14.769], [-4.598, 7.961, 14.768], [-6.13, 5.308, 14.768], [-3.065, 5.308, 14.768], [-4.598, 2.654, 14.768], [-1.534, 2.654, 14.768], [-0.002, 0.0, 14.768], [-1.532, 4.422, 12.473], [-6.128, 7.076, 12.473], [-7.66, 4.422, 12.473], [-4.596, 4.422, 12.473], [-7.66, 9.729, 12.473], [-3.064, 1.769, 12.473], [-3.064, 7.076, 12.473], [-3.064, 3.538, 11.401], [-7.66, 6.191, 11.401], [-1.532, 0.884, 11.401], [-6.128, 3.538, 11.401], [-1.532, 6.191, 11.401], [-6.128, 8.845, 11.401], [-4.596, 6.191, 11.401], [-7.66, 7.96, 10.104], [-4.596, 7.96, 10.104], [-6.128, 5.307, 10.104], [-3.064, 5.307, 10.104], [-4.596, 2.653, 10.104], [-1.532, 2.653, 10.104], [-0.0, -0.0, 10.104], [-1.532, 4.422, 8.824], [-6.128, 7.076, 8.824], [-7.66, 4.422, 8.824], [-4.596, 4.422, 8.824], [-7.66, 9.729, 8.824], [-3.064, 1.769, 8.824], [-3.064, 7.076, 8.824], [-3.064, 3.538, 7.735], [-7.66, 6.191, 7.735], [-1.532, 0.884, 7.735], [-6.128, 3.538, 7.735], [-1.532, 6.191, 7.735], [-6.128, 8.845, 7.735], [-4.596, 6.191, 7.735], [-7.66, 7.96, 5.5], [-4.596, 7.96, 5.5], [-6.128, 5.307, 5.5], [-3.064, 5.307, 5.5], [-4.596, 2.653, 5.5], [-1.532, 2.653, 5.5], [-1.532, 7.96, 5.5], [-11.551, 12.708, 24.074], [-9.245, 11.611, 24.077], [-13.891, 13.528, 24.05], [-11.338, 10.16, 24.073], [-8.166, 9.324, 24.21], [-13.852, 10.386, 24.221], [-12.422, 15.686, 24.047], [-10.107, 14.784, 24.221], [-15.033, 15.886, 24.051], [-13.259, 12.289, 26.271], [-10.709, 11.487, 26.342], [-8.12, 10.68, 26.391], [-12.699, 9.641, 26.389], [-10.126, 8.875, 26.268], [-7.645, 7.95, 26.46], [-13.777, 15.024, 26.352], [-11.312, 14.132, 26.392], [-8.741, 13.293, 26.278], [-11.733, 12.668, 28.595], [-9.18, 11.783, 28.595], [-14.286, 13.552, 28.595], [-11.222, 10.014, 28.595], [-8.669, 9.13, 28.595], [-13.776, 10.899, 28.595], [-12.244, 15.321, 28.595], [-9.69, 14.437, 28.595], [-14.797, 16.206, 28.595], [-13.265, 12.373, 30.965], [-10.712, 11.488, 30.965], [-8.158, 10.604, 30.965], [-12.754, 9.72, 30.965], [-10.201, 8.835, 30.965], [-7.648, 7.95, 30.965], [-13.776, 15.026, 30.965], [-11.222, 14.142, 30.965], [-8.669, 13.257, 30.965]]}, "structure_relaxed_by_DFT": {"cell_angstrom": [[-1.532, 7.96, 0.0], [-7.66, 2.653, 0.0], [0.0, 0.0, 36.465]], "elements": ["Ti", "Ti", "Ti", "Ti", "Ti", "Ti", "Ti", "C", "C", "C", "C", "C", "C", "C", "Ti", "Ti", "Ti", "Ti", "Ti", "Ti", "Ti", "C", "C", "C", "C", "C", "C", "C", "Ti", "Ti", "Ti", "Ti", "Ti", "Ti", "Ti", "Al", "Al", "Al", "Al", "Al", "Al", "Al", "Ti", "Ti", "Ti", "Ti", "Ti", "Ti", "Ti", "C", "C", "C", "C", "C", "C", "C", "Ti", "Ti", "Ti", "Ti", "Ti", "Ti", "Ti", "C", "C", "C", "C", "C", "C", "C", "Ti", "Ti", "Ti", "Ti", "Ti", "Ti", "Ti", "Al", "Al", "Al", "Al", "Al", "Al", "Al", "Zn", "Zn", "Zn", "Zn", "Zn", "Zn", "Zn", "Zn", "Zn", "Zn", "Zn", "Zn", "Zn", "Zn", "Zn", "Zn", "Zn", "Zn", "Zn", "Zn", "Zn", "Zn", "Zn", "Zn", "Zn", "Zn", "Zn", "Zn", "Zn", "Zn", "Zn", "Zn", "Zn", "Zn", "Zn", "Zn"], "positions_angstrom": [[-3.054, 3.522, 21.775], [-7.607, 6.143, 21.796], [-1.531, 0.882, 21.726], [-6.141, 3.534, 21.774], [-1.596, 6.17, 21.794], [-6.113, 8.909, 21.795], [-4.586, 6.203, 21.776], [-1.511, 4.407, 20.734], [-6.126, 7.096, 20.733], [-7.654, 4.414, 20.686], [-4.594, 4.42, 20.718], [-7.68, 9.716, 20.732], [-3.061, 1.773, 20.686], [-3.07, 7.073, 20.684], [-7.66, 7.958, 19.439], [-4.602, 7.96, 19.411], [-6.119, 5.306, 19.417], [-3.066, 5.297, 19.417], [-4.6, 2.657, 19.416], [-1.526, 2.656, 19.411], [-7.658, 2.645, 19.41], [-3.064, 3.536, 18.129], [-7.656, 6.192, 18.131], [-1.531, 0.883, 18.12], [-6.127, 3.537, 18.129], [-1.531, 6.185, 18.131], [-6.131, 8.844, 18.131], [-4.595, 6.189, 18.128], [-1.53, 4.421, 17.056], [-6.128, 7.074, 17.056], [-7.657, 4.422, 17.052], [-4.595, 4.421, 17.051], [-7.659, 9.726, 17.056], [-3.065, 1.768, 17.052], [-3.062, 7.072, 17.052], [-7.659, 7.96, 14.766], [-4.596, 7.96, 14.765], [-6.128, 5.308, 14.764], [-3.062, 5.306, 14.764], [-4.597, 2.652, 14.764], [-1.531, 2.654, 14.765], [0.001, -0.001, 14.765], [-1.532, 4.422, 12.473], [-6.128, 7.076, 12.473], [-7.66, 4.422, 12.473], [-4.596, 4.422, 12.473], [-7.66, 9.729, 12.473], [-3.064, 1.769, 12.473], [-3.064, 7.076, 12.473], [-3.064, 3.538, 11.401], [-7.66, 6.191, 11.401], [-1.532, 0.884, 11.401], [-6.128, 3.538, 11.401], [-1.532, 6.191, 11.401], [-6.128, 8.845, 11.401], [-4.596, 6.191, 11.401], [-7.66, 7.96, 10.104], [-4.596, 7.96, 10.104], [-6.128, 5.307, 10.104], [-3.064, 5.307, 10.104], [-4.596, 2.653, 10.104], [-1.532, 2.653, 10.104], [-0.0, 0.0, 10.104], [-1.532, 4.422, 8.824], [-6.128, 7.076, 8.824], [-7.66, 4.422, 8.824], [-4.596, 4.422, 8.824], [-7.66, 9.729, 8.824], [-3.064, 1.769, 8.824], [-3.064, 7.076, 8.824], [-3.064, 3.538, 7.735], [-7.66, 6.191, 7.735], [-1.532, 0.884, 7.735], [-6.128, 3.538, 7.735], [-1.532, 6.191, 7.735], [-6.128, 8.845, 7.735], [-4.596, 6.191, 7.735], [-7.66, 7.96, 5.5], [-4.596, 7.96, 5.5], [-6.128, 5.307, 5.5], [-3.064, 5.307, 5.5], [-4.596, 2.653, 5.5], [-1.532, 2.653, 5.5], [-1.532, 7.96, 5.5], [-11.628, 12.667, 24.03], [-9.244, 11.697, 24.028], [-13.942, 13.518, 24.01], [-11.269, 10.114, 24.025], [-8.233, 9.323, 24.161], [-13.827, 10.432, 24.167], [-12.386, 15.65, 24.014], [-10.074, 14.724, 24.17], [-15.012, 15.929, 24.014], [-13.281, 12.308, 26.253], [-10.718, 11.492, 26.288], [-8.133, 10.68, 26.339], [-12.705, 9.656, 26.341], [-10.134, 8.857, 26.261], [-7.645, 7.959, 26.41], [-13.778, 15.023, 26.301], [-11.302, 14.134, 26.344], [-8.725, 13.312, 26.261], [-11.735, 12.669, 28.54], [-9.182, 11.784, 28.54], [-14.288, 13.553, 28.54], [-11.224, 10.015, 28.54], [-8.671, 9.131, 28.54], [-13.778, 10.9, 28.54], [-12.246, 15.322, 28.54], [-9.692, 14.438, 28.54], [-14.799, 16.206, 28.54], [-13.267, 12.374, 30.91], [-10.714, 11.489, 30.91], [-8.161, 10.605, 30.91], [-12.756, 9.72, 30.91], [-10.203, 8.836, 30.91], [-7.65, 7.951, 30.91], [-13.778, 15.027, 30.91], [-11.224, 14.143, 30.91], [-8.671, 13.258, 30.91]]}, "work_of_adhesion_is_capped": "The calculated work to part is larger than the metal's own work of cohesion, so the work of adhesion is the latter. The work to part is the interface's, and a margin of under about 0.1 J/m² doesn't settle which would break first.", "notes_on_the_results": {"known_limit": "The work to part is the strained film's, while the metal's surface energy is the unstrained one. The contact angle, the cap on the work of adhesion and any interface energy therefore mix the two, and may be biased where the strain changes the film's area by over 5%, as it does in this cell. The size of that bias wasn't calculated. "}, "run_times": ["search of a film's placings with PET-MAD (120 atoms): 75 s on 16 vCPUs (AMD EPYC).", "r²SCAN+rVV10 relaxation of a slab, 5 runs (36 to 120 atoms): 35 to 500 s each on 16 vCPUs (AMD EPYC, Intel Xeon)."]}